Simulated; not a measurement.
{"formula": "NaCaSiO3(OH)", "space_group": "P2_1", "property": "infrared spectrum", "method": {"name": "r²SCAN, from the harmonic vibrations at Γ and the Born charges", "program": "dft", "known_error": "In our tests of r²SCAN on 200 measured infrared and Raman lines of 41 crystals, half of the frequencies were within 1.6% and nine in ten within 7%, soft ones worst, but no intensity was compared with a measurement."}, "notes": ["By symmetry, the optical modes are 23A + 22B, seen in both Raman and infrared spectra.", "Only a few kinds of bond are examined in naming a mode's motion, so it may also stretch others.", "The lines are at their harmonic, transverse frequencies. Stability away from Γ wasn't calculated. Intensities are areas, averaged over directions and for a mole of the formula as it's written. A relative one has the largest as 100. Brackets give the direction of the field that is absorbed. Only the main shares of the kinetic energy are given.", "The remaining notes are on the crystal's structure and ground state.", "The gap in r²SCAN is typically 20 to 30% too narrow, by our tests."], "caution": "Some of these results are doubtful; see the notes after them.", "structure": {"cell": {"a": 5.4, "b": 7.033, "c": 5.453, "beta": 116.46}, "sites": [["Na", "2a", 0.1376, 0, 0.2572], ["Ca", "2a", 0.504, 0.2516, -0.007], ["H", "2a", 0.4603, 0.268, 0.4639], ["Si", "2a", 0.1566, 0.5116, 0.3737], ["O", "2a", 0.1755, 0.0024, 0.802], ["O", "2a", 0.2651, 0.5047, 0.7032], ["O", "2a", 0.2885, 0.6928, 0.2884], ["O", "2a", 0.2888, 0.315, 0.2948]], "relaxed_in": "r²SCAN", "starting_structure": "a measured one from the Crystallography Open Database"}, "values": {"infrared_active_lines": 45, "strongest_line_cm-1": 2546, "its_intensity_km_per_mol": 2479, "total_intensity_km_per_mol": 7353, "highest_polar_longitudinal_frequency_cm-1": 2647, "lines": [{"frequency_cm-1": 95, "symmetry": "B (⊥ b)", "relative_intensity": 3, "raman_active": true, "kinetic_energy": "Na 78%, O 16%"}, {"frequency_cm-1": 99, "symmetry": "A (∥ b)", "relative_intensity": 0, "raman_active": true, "kinetic_energy": "Na 95%"}, {"frequency_cm-1": 120, "symmetry": "B (⊥ b)", "relative_intensity": 0, "raman_active": true, "kinetic_energy": "O 53%, Na 35%"}, {"frequency_cm-1": 122, "symmetry": "A (∥ b)", "relative_intensity": 0, "raman_active": true, "kinetic_energy": "O 42%, Ca 41%"}, {"frequency_cm-1": 139, "symmetry": "B (⊥ b)", "relative_intensity": 3, "raman_active": true, "kinetic_energy": "O 75%, Na 18%", "motion": "turns HSiO₄ groups"}, {"frequency_cm-1": 144, "symmetry": "A (∥ b)", "relative_intensity": 0, "raman_active": true, "kinetic_energy": "O 76%, Na 18%", "motion": "turns HSiO₄ groups"}, {"frequency_cm-1": 162, "symmetry": "A (∥ b)", "relative_intensity": 0, "raman_active": true, "kinetic_energy": "O 54%, Ca 34%"}, {"frequency_cm-1": 186, "symmetry": "A (∥ b)", "relative_intensity": 0, "raman_active": true, "kinetic_energy": "O 38%, Na 29%, Ca 17%"}, {"frequency_cm-1": 192, "symmetry": "A (∥ b)", "relative_intensity": 0, "raman_active": true, "kinetic_energy": "Ca 49%, O 32%"}, {"frequency_cm-1": 223, "symmetry": "A (∥ b)", "relative_intensity": 1, "raman_active": true, "kinetic_energy": "Ca 51%, O 32%"}, {"frequency_cm-1": 236, "symmetry": "A (∥ b)", "relative_intensity": 0, "raman_active": true, "kinetic_energy": "O 37%, Ca 33%, Si 25%", "motion": "shifts HSiO₄ groups"}, {"frequency_cm-1": 242, "symmetry": "B (⊥ b)", "relative_intensity": 0, "raman_active": true, "kinetic_energy": "Ca 38%, Na 37%, O 19%"}, {"frequency_cm-1": 245, "symmetry": "B (⊥ b)", "relative_intensity": 9, "raman_active": true, "kinetic_energy": "Ca 40%, O 34%, Na 17%"}, {"frequency_cm-1": 263, "symmetry": "A (∥ b)", "relative_intensity": 0, "raman_active": true, "kinetic_energy": "Na 52%, O 40%"}, {"frequency_cm-1": 263, "symmetry": "B (⊥ b)", "relative_intensity": 7, "raman_active": true, "kinetic_energy": "O 45%, Ca 30%, Na 18%"}, {"frequency_cm-1": 271, "symmetry": "B (⊥ b)", "relative_intensity": 0, "raman_active": true, "kinetic_energy": "Na 53%, O 32%"}, {"frequency_cm-1": 277, "symmetry": "A (∥ b)", "relative_intensity": 1, "raman_active": true, "kinetic_energy": "O 52%, Na 39%"}, {"frequency_cm-1": 288, "symmetry": "A (∥ b)", "relative_intensity": 8, "raman_active": true, "kinetic_energy": "O 59%, Ca 31%"}, {"frequency_cm-1": 295, "symmetry": "B (⊥ b)", "relative_intensity": 6, "raman_active": true, "kinetic_energy": "Ca 49%, O 48%"}, {"frequency_cm-1": 299, "symmetry": "B (⊥ b)", "relative_intensity": 0, "raman_active": true, "kinetic_energy": "O 77%", "motion": "turns HSiO₄ groups"}, {"frequency_cm-1": 306, "symmetry": "B (⊥ b)", "relative_intensity": 0, "raman_active": true, "kinetic_energy": "Ca 49%, O 39%"}, {"frequency_cm-1": 370, "symmetry": "A (∥ b)", "relative_intensity": 0, "raman_active": true, "kinetic_energy": "O 96%", "motion": "bends HSiO₄ groups"}, {"frequency_cm-1": 378, "symmetry": "A (∥ b)", "relative_intensity": 0, "raman_active": true, "kinetic_energy": "O 95%", "motion": "bends HSiO₄ groups"}, {"frequency_cm-1": 388, "symmetry": "B (⊥ b)", "relative_intensity": 1, "raman_active": true, "kinetic_energy": "O 90%", "motion": "bends HSiO₄ groups"}, {"frequency_cm-1": 434, "symmetry": "B (⊥ b)", "relative_intensity": 6, "raman_active": true, "kinetic_energy": "O 88%", "motion": "bends HSiO₄ groups"}, {"frequency_cm-1": 466, "symmetry": "A (∥ b)", "relative_intensity": 13, "raman_active": true, "kinetic_energy": "O 70%, Si 26%", "motion": "bends HSiO₄ groups"}, {"frequency_cm-1": 475, "symmetry": "B (⊥ b)", "relative_intensity": 1, "raman_active": true, "kinetic_energy": "O 66%, Si 29%", "motion": "bends HSiO₄ groups"}, {"frequency_cm-1": 486, "symmetry": "B (⊥ b)", "relative_intensity": 3, "raman_active": true, "kinetic_energy": "O 76%, Si 21%", "motion": "bends HSiO₄ groups"}, {"frequency_cm-1": 499, "symmetry": "A (∥ b)", "relative_intensity": 0, "raman_active": true, "kinetic_energy": "O 73%, Si 26%", "motion": "bends HSiO₄ groups"}, {"frequency_cm-1": 529, "symmetry": "A (∥ b)", "relative_intensity": 0, "raman_active": true, "kinetic_energy": "O 79%, Si 17%", "motion": "bends HSiO₄ groups"}, {"frequency_cm-1": 535, "symmetry": "B (⊥ b)", "relative_intensity": 0, "raman_active": true, "kinetic_energy": "O 84%", "motion": "bends HSiO₄ groups"}, {"frequency_cm-1": 769, "symmetry": "A (∥ b)", "relative_intensity": 10, "raman_active": true, "kinetic_energy": "O 67%, Si 32%", "motion": "stretches Si–O"}, {"frequency_cm-1": 778, "symmetry": "B (⊥ b)", "relative_intensity": 4, "raman_active": true, "kinetic_energy": "O 74%, Si 23%", "motion": "stretches Si–O"}, {"frequency_cm-1": 863, "symmetry": "A (∥ b)", "relative_intensity": 9, "raman_active": true, "kinetic_energy": "O 89%", "motion": "stretches Si–O symmetrically"}, {"frequency_cm-1": 878, "symmetry": "B (⊥ b)", "relative_intensity": 9, "raman_active": true, "kinetic_energy": "O 78%, Si 22%", "motion": "stretches Si–O"}, {"frequency_cm-1": 927, "symmetry": "A (∥ b)", "relative_intensity": 5, "raman_active": true, "kinetic_energy": "O 57%, Si 43%", "motion": "stretches Si–O antisymmetrically"}, {"frequency_cm-1": 937, "symmetry": "B (⊥ b)", "relative_intensity": 18, "raman_active": true, "kinetic_energy": "O 56%, Si 43%", "motion": "stretches Si–O antisymmetrically"}, {"frequency_cm-1": 954, "symmetry": "A (∥ b)", "relative_intensity": 0, "raman_active": true, "kinetic_energy": "O 55%, Si 45%", "motion": "stretches Si–O antisymmetrically"}, {"frequency_cm-1": 957, "symmetry": "B (⊥ b)", "relative_intensity": 31, "raman_active": true, "kinetic_energy": "O 55%, Si 45%", "motion": "stretches Si–O antisymmetrically"}, {"frequency_cm-1": 1067, "symmetry": "A (∥ b)", "relative_intensity": 2, "raman_active": true, "kinetic_energy": "H 97%", "motion": "bends HSiO₄ groups"}, {"frequency_cm-1": 1089, "symmetry": "B (⊥ b)", "relative_intensity": 3, "raman_active": true, "kinetic_energy": "H 97%", "motion": "bends HSiO₄ groups"}, {"frequency_cm-1": 1355, "symmetry": "A (∥ b)", "relative_intensity": 4, "raman_active": true, "kinetic_energy": "H 96%", "motion": "bends HSiO₄ groups"}, {"frequency_cm-1": 1380, "symmetry": "B (⊥ b)", "relative_intensity": 3, "raman_active": true, "kinetic_energy": "H 94%", "motion": "bends HSiO₄ groups"}, {"frequency_cm-1": 2477, "symmetry": "A (∥ b)", "relative_intensity": 30, "raman_active": true, "kinetic_energy": "H 92%", "motion": "stretches O–H"}, {"frequency_cm-1": 2546, "symmetry": "B (⊥ b)", "relative_intensity": 100, "raman_active": true, "kinetic_energy": "H 92%", "motion": "stretches O–H"}]}, "ground_state": {"method": "r²SCAN", "program": "dft", "energy_above_hull_meV_per_atom": 0, "magnetic_order": "none"}, "notes_on_the_results": {"notes": ["The Born charges, as means over directions and each element's atoms, are 1.08 for Na, 2.37 for Ca, 0.77 for H, 2.93 for Si and −1.79 for O. A line's dipole needn't follow from the mean Born charges, since their principal values run from 0.23 to 1.82 for H and from −2.56 to −1.10 for O.", "A proton lies in a short hydrogen bond, which harmonic vibrations describe poorly."]}, "run_times": {"this_property": ["r²SCAN DFPT Γ-point phonons, permittivity and Born charges with their ground state (16 atoms, 48 k-points, further k-points of its own for the field's response): 29 s on 16 vCPUs (AMD EPYC)."]}}